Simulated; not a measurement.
{"formula": "Cs3Ba2NpSe6", "space_group": "C2/m", "property": "Mössbauer parameters", "of": {"nucleus": "237Np"}, "method": {"name": "r²SCAN+rVV10", "program": "dft", "known_error": "In our tests its isomer shifts missed 6 measured ones by 6 mm/s on average, of a range of 92."}, "notes": ["The parameters are for atoms at rest. They are calculated with harder PAW data than usual. Velocities are for the γ ray of 59.54 keV. The coupling is eQVzz, for the ground level's tabulated quadrupole moment Q of +3886 mb (Stone, IAEA, INDC(NDS)-0833, 2021).", "The isomer shift is against NpAl₂, from the density at the nucleus by a straight line that is fitted to the measured shifts of 6 sites. So few sites, of which only one is in a metal, make the known error itself unsure. The one of Np(VI) was missed by 16 mm/s when it was left out of the fit. We haven't compared this nucleus's calculated couplings with measured ones.", "Spin–orbit coupling is left out, which can move the gradients at and beside Np. In our tests it moved some heavy elements' by next to nothing, and Bi's in Bi₂Se₃ by over half.", "The gradients are those of the magnetic state, whose order, uneven filling of the orbitals or slight distortion can give a site a gradient or an asymmetry that the structure's symmetry forbids.", "The remaining notes are on the crystal's structure and ground state.", "A partly filled 5f shell has several states in r²SCAN, and a calculation can end in one that is up to 0.1 eV per atom above the lowest, with another gap and another ranking of the magnetic orders.", "The ground state's moments on neptunium are the spins alone, without the orbital moments that spin–orbit coupling brings. The real moments on neptunium, and their order, may be quite different, or they may vanish.", "r²SCAN puts the filled 5f levels of neptunium too high and the empty ones too low, so the real gap may be much wider than r²SCAN's.", "With spin–orbit coupling a gap in r²SCAN+rVV10 is usually too narrow, so it needn't be nearer the real one than the gap without.", "r²SCAN+rVV10 can choose the wrong magnetic order, or give one to a crystal that really has none."], "caution": "The crystal's structure or ground state is in some doubt; see the notes after the results.", "values": {"sites": {"Np": {"isomer_shift_mm_per_s": -12, "quadrupole_coupling_mm_per_s": null}}}, "structure": {"cell": {"a": 7.93, "b": 13.665, "c": 8.657, "beta": 107.65}, "sites": [["Cs", "2a", 0, 0, 0], ["Cs", "4g", 0, 0.3229, 0], ["Ba", "4h", 0, 0.1655, 0.5], ["Np", "2d", 0, 0.5, 0.5], ["Se", "4i", 0.2805, 0, 0.6998], ["Se", "8j", 0.2091, 0.3555, 0.6945]], "relaxed_in": "r²SCAN+rVV10", "starting_structure": "a calculated one from the Alexandria database"}, "ground_state": {"method": "r²SCAN+rVV10", "program": "dft", "energy_above_hull_meV_per_atom": 22, "magnetic_order": "antiferromagnetic"}, "notes_on_the_results": {"notes": ["At Np the calculation gives a quadrupole coupling eQVzz of +9.10 mm/s, from Vzz = +4.65 at 57° to its shortest bond (to Se) and η = 0.34, with Vzz in 10²¹ V/m².", "No quadrupole coupling is given as a value, since the f shell may be partly filled, and this calculation can't be relied on for which of its orbitals are filled.", "No hyperfine field is given, since at Np it usually comes mostly from the 5f electrons' orbital moment, which needs spin–orbit coupling.", "The remaining notes are on the crystal's structure and ground state.", "The ground state's band edges weren't searched for again with spin–orbit coupling, so its gap with that may be too wide."]}, "run_times": {"this_property": ["r²SCAN+rVV10 single point with electric field gradients (24 atoms, 48 k-points, spin-polarised, 800 eV cutoff): 20 min on 16 vCPUs (Intel Xeon)."]}}